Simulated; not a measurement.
{"formula": "BiScRuO6", "space_group": "P-31c", "property": "Mössbauer parameters", "of": {"nucleus": "99Ru"}, "method": {"name": "r²SCAN", "program": "dft", "known_error": "In our tests its isomer shifts missed 11 measured ones by 0.06 mm/s on average, of a range of 1.9."}, "notes": ["The parameters are for atoms at rest. Velocities are for the γ ray of 89.4 keV. The coupling is eQVzz, for the excited level's tabulated quadrupole moment Q of +231 mb (Stone, IAEA, INDC(NDS)-0833, 2021).", "The hyperfine field rests on the calculated magnetic order, leaves out its orbital and dipolar parts, which can be as large, and isn't given as a value. In our tests on two oxides, with parallel spins, it was 0.9 and 2.9 times the measured one.", "The isomer shift is against Ru metal, from the density at the nucleus by a straight line that is fitted to the measured shifts of 11 sites. Four of those are complex ions, which we calculated in salts of our own choice. We haven't compared this nucleus's calculated couplings with measured ones.", "Spin–orbit coupling is left out, which can move the gradients at and beside Bi. In our tests it moved some heavy elements' by next to nothing, and Bi's in Bi₂Se₃ by over half.", "The gradients are those of the magnetic state, whose order, uneven filling of the orbitals or slight distortion can give a site a gradient or an asymmetry that the structure's symmetry forbids.", "The gradient at Ru depends on how its open d shell is filled, which spin–orbit coupling, left out here, can change. In our tests on four salts of Fe with nearly degenerate d orbitals, the splittings were mostly 1.6 to 3 times too large.", "The remaining notes are on the crystal's structure and ground state.", "Without a U, r²SCAN can turn an insulating oxide or halide with moments into a metal.", "The magnetic orders were compared without spin–orbit coupling, which is strong on Ru, and can change which is lowest.", "r²SCAN can give a metal moments that are too large, or that the real one lacks, and can choose the wrong order."], "values": {"sites": {"Ru": {"isomer_shift_mm_per_s": 0.1, "quadrupole_coupling_mm_per_s": -0.04, "Vzz_1e21_V_per_m2": -0.54, "asymmetry": 0, "Vzz_axis": "along c", "contact_hyperfine_field_T": null}}}, "structure": {"cell": {"a": 5.252, "c": 9.449}, "sites": [["Bi", "2b", 0, 0, 0], ["Sc", "2c", "1/3", "2/3", 0.25], ["Ru", "2d", "2/3", "1/3", 0.25], ["O", "12i", 0.0206, 0.3683, 0.635]], "relaxed_in": "r²SCAN", "starting_structure": "a calculated one from the Alexandria database"}, "ground_state": {"method": "r²SCAN", "program": "dft", "energy_above_hull_meV_per_atom": 46, "magnetic_order": "ferromagnetic"}, "notes_on_the_results": {"notes": ["At Ru the calculation gives a contact hyperfine field of −42.4 T, counted as positive along the crystal's net spin moment.", "By Löwdin's projections, Ru's d orbitals hold 5.95 electrons, and dxy + dx²−y² − (dxz + dyz)/2 − dz² is −0.01, with z along the axis of Vzz. These counts move charge from anions to cations, so they compare only between sites with like neighbours, and to about 0.03 electron. A positive imbalance makes Vzz more positive, but uneven p orbitals, which aren't counted, often outweigh it."]}, "run_times": {"this_property": ["r²SCAN single point with electric field gradients, 2 runs (18 atoms, spin-polarised): 27 s (600 k-points) and 39 s (1,008 k-points) on 16 vCPUs (AMD EPYC).", "r²SCAN single point (18 atoms, 600 k-points, spin-polarised): 34 s on 16 vCPUs (AMD EPYC).", "Together these used 27 vCPU-minutes."]}}